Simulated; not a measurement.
{"formula": "PbPuRuO6", "space_group": "P-31c", "property": "effective masses", "method": {"name": "r²SCAN without spin–orbit coupling or phonons, as the bare bands' conductivity masses, averaged over each edge's carriers at 300 K", "program": "The DFT code and BoltzTraP2 26.3.1"}, "notes": ["A carrier's mass is the harmonic mean over directions.", "The distance to the next band is the least at one k-point, among the states within 0.1 eV of the edge.", "The moments are held in their order, which a real crystal may have lost at 300 K. Another order, even of nearly the same energy, can halve or double a heavy mass.", "Values are capped at 50 mₑ. A heavier mass is only rough, and the interpolation's noise can make it far too light.", "In reality an actinide's 5f bands are much changed by spin–orbit coupling and by correlation, which are left out, so the figures for any edge that is made of them are only a rough guide.", "The remaining notes are on the crystal's structure and ground state.", "A partly filled 5f shell has several states in r²SCAN, and a calculation can end in one that is up to 0.1 eV per atom above the lowest, with another gap and another ranking of the magnetic orders.", "r²SCAN puts the filled 5f levels of plutonium too high and the empty ones too low, so the real gap may be much wider than r²SCAN's, as it was by 1.5 to 2 eV in our tests of three dioxides.", "The ground state's two gaps alone don't show whether spin–orbit coupling has inverted the bands.", "With spin–orbit coupling a gap in r²SCAN is usually too narrow, unless the bands are inverted, so it needn't be nearer the real one than the gap without.", "The magnetic orders were compared without spin–orbit coupling, which is strong on Ru, and can change which is lowest.", "r²SCAN can choose the wrong magnetic order, or give one to a crystal that really has none."], "caution": "Some of these results are doubtful; see the notes after them.", "structure": {"cell": {"a": 5.451, "c": 10.496}, "sites": [["Pb", "2b", 0, 0, 0], ["Pu", "2c", "1/3", "2/3", 0.25], ["Ru", "2d", "2/3", "1/3", 0.25], ["O", "12i", 0.023, 0.3819, 0.6456]], "relaxed_in": "r²SCAN", "starting_structure": "a calculated one from the Alexandria database"}, "values": {"electron_mass_mₑ": 17, "electron_masses_by_direction_mₑ": {"in the ab plane": 12, "along c": "over 50"}, "electron_density_of_states_mass_mₑ": 26, "effective_density_of_conduction_states_at_300_K_per_cm3": 3.3e+21, "conduction_bottom_at": "L", "distance_to_the_next_conduction_band_of_its_spin_eV": 0.0, "hole_mass_mₑ": 4.1, "hole_masses_by_direction_mₑ": {"in the ab plane": 5.0, "along c": 3.0}, "hole_density_of_states_mass_mₑ": 5.3, "effective_density_of_valence_states_at_300_K_per_cm3": 3e+20, "valence_top_at": "A", "distance_to_the_next_valence_band_of_its_spin_eV": 0.04}, "ground_state": {"method": "r²SCAN", "program": "dft", "energy_above_hull_meV_per_atom": 82, "magnetic_order": "antiferromagnetic"}, "notes_on_the_results": {"notes": ["Spin–orbit coupling, which is left out, takes much of r²SCAN's gap, so the real masses may be far from these, and even several times lighter.", "Electrons, whose edge lies at L: 11.7 mₑ in the ab plane and 150 along c, with a harmonic mean of 16.9. Their density-of-states mass, with all bands and valleys, is 25.7 mₑ. At the edge's own wavevector, the next band of its spin lies 0.25 eV higher. Among the states within 0.1 eV of the edge, that vertical distance falls to zero.", "HSE06 puts the conduction bottom at M, so the electrons' masses may differ from these.", "HSE06 puts the valence top at Γ, so the holes' masses may differ from these.", "The gap of these bands, 0.87 eV, is well under HSE06's, 1.74, so their edges may be other states than the real ones, or have other shapes.", "The remaining notes are on the crystal's structure and ground state.", "The ground state's moments on plutonium are the spins alone, without the orbital moments that spin–orbit coupling brings. The real moments on plutonium, and their order, may be quite different, or they may vanish."], "on_the_method": {"known_error": "We have no test on magnets or on bands as narrow as its electrons' and holes', whose masses depend strongly on the functional, and whose real carriers often hop as small polarons."}}, "run_times": {"this_property": ["r²SCAN single point with band energies, 7 runs (18 atoms, 192 k-points, spin-polarised): from 52 s (bands at 35 k-points) to 4.5 min (bands at 320 k-points) on 16 vCPUs, summing to 15 min.", "BoltzTraP2, band interpolation and Boltzmann transport (18 atoms, 20 bands, 244 irreducible k-points): 9 s on 4 vCPUs (Intel Xeon).", "Together these used 4.1 vCPU-hours."]}}